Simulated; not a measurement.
{"formula": "Tb2NiMnO6", "space_group": "P2_1/c", "property": "orbital make-up of the electronic states", "method": {"name": "r²SCAN+U (U = 2.4 eV on Ni and 1.7 eV on Mn), with Löwdin's projections of the states", "program": "our DFT code", "known_error": "In our tests on eleven compounds of Cr to Ni, VASP's U, which acts on other orbitals than our DFT code's, gave the d states 1 to 9 points more of the valence edge, in one made the lowest empty state another band's, and moved the d states' centre up by up to 0.4 eV and the anion's p down by up to 0.6 in the five where those were compared, while another choice of orbitals often changes a share by 10 to 60% of itself."}, "notes": ["Our DFT code projects the states on free atoms' orbitals, made orthogonal by Löwdin's method, and our own script averages over energy, so counts and shares are approximate.", "A shell's centre is the mean energy of the middle 80% of its filled states, over all its element's atoms, and its marks are the means around their 10% and 90% points. Its count includes its share of the bonds, so a formally empty shell has one too.", "What a shell has below the lowest energy that is counted, as in the 2s bands of N, O and F, is left out, so its count can be short.", "Energies are from the valence-band top, and states are counted down to −12 eV. A shell may have gaps between its marks, so its centre is a mean and needn't be a level. Weight in a distant band can pull a mark far out, and the centre too.", "The U lowers the filled states of the shell that it acts on and raises the empty ones, so these figures depend on its size.", "The shares of the highest filled and the lowest empty state are means over any states that are degenerate with them. Those within 0.3 eV can differ, since a flatter band nearby can outweigh that state.", "The rest of the states lies in shells that aren't named, such as most elements' outer s, or in no orbital, as between the atoms. Most metals' empty p shells aren't projected on, so their neighbours' counts and shares take in part of that weight.", "The d shell of Tb is wide enough to take in part of the neighbours' states, so its weight in the filled states can be too high.", "The remaining notes are on the crystal's structure and ground state.", "Tb is calculated as trivalent, with its 4f electrons held in the core, so their moment and levels are left out. Its PAW file is pslibrary's, regenerated with an added f projector that was set by agreement with VASP.", "Tb's filled 4f level can really lie above the anions' bands, and narrow the gap greatly.", "In our tests on oxides, the gap in r²SCAN with a U missed measured ones by 0.5 eV on average, and was about as often too wide as too narrow.", "r²SCAN+U can choose the wrong magnetic order, or give one to a crystal that really has none."], "structure": {"cell": {"a": 5.236, "b": 5.545, "c": 9.125, "beta": 124.62}, "sites": [["Tb", "4e", 0.2307, 0.0696, 0.7491], ["Ni", "2a", 0, 0, 0], ["Mn", "2d", 0.5, 0, 0.5], ["O", "4e", 0.1543, 0.1887, 0.4501], ["O", "4e", 0.2613, 0.7093, 0.4458], ["O", "4e", 0.3601, 0.0318, 0.2581]], "relaxed_in": "r²SCAN+U (U = 2.4 eV on Ni and 1.7 eV on Mn)", "starting_structure": "a calculated one from the Materials Project"}, "values": {"filled_shells": {"Tb 5d": {"electrons_per_atom": 1.2, "centre_eV": -3.27, "lower_mark_eV": -5.3, "upper_mark_eV": -1.3}, "Ni 3d": {"electrons_per_atom": 8.2, "centre_eV": -2.8, "lower_mark_eV": -5.3, "upper_mark_eV": -0.8}, "Mn 3d": {"electrons_per_atom": 4.8, "centre_eV": -4.01, "lower_mark_eV": -5.7, "upper_mark_eV": -1.3}, "O 2p": {"electrons_per_atom": 5.0, "centre_eV": -2.69, "lower_mark_eV": -5.1, "upper_mark_eV": -0.8}}, "shares_within_0.3_eV_of_the_valence_band_top_percent": {"O 2p": 72, "Ni 3d": 20, "Mn 3d": 3, "Tb 5d": 2, "the rest": 3}, "shares_within_0.3_eV_of_the_conduction_band_bottom_percent": {"Mn 3d": 49, "O 2p": 37, "Tb 5d": 4, "Ni 3d": 1, "the rest": 9}, "shares_of_the_highest_filled_state_percent": {"O 2p": 73, "Ni 3d": 23, "Tb 5d": 1, "the rest": 3}, "shares_of_the_lowest_empty_state_percent": {"Mn 3d": 50, "O 2p": 34, "Tb 5d": 4, "Ni 3d": 1, "the rest": 12}, "other_spins_edge_below_the_valence_band_top_eV": 0.42, "other_spins_edge_above_the_conduction_band_bottom_eV": 0.83, "top_and_bottom_have_opposite_spins": false}, "ground_state": {"method": "r²SCAN+U", "program": "our DFT code", "energy_above_hull_meV_per_atom": 0, "magnetic_order_without_4f_moments": "ferromagnetic"}, "run_times": {"this_property": ["Our DFT code, r²SCAN+U single point with density of states (20 atoms, 100 k-points, 880-point k-mesh for the density of states, spin-polarised): 1.8 min on 16 vCPUs (AMD EPYC)."]}}